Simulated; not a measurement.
{"step": "RuO4* → RuO3* + O*", "face": "Ru(10-15)", "about": "Part of a network of reactions for the thermal atomic layer deposition of Ru on itself. The slab was cut from the crystal at rev-vdW-DF2's lattice (a = 2.711, c = 4.276 Å), and is 7.2 Å thick, with its lowest 50% of atoms held. It has narrow (0001) terraces, between steps of both close-packed sorts. In rev-vdW-DF2's tests of this slab with Cl, CO and an adatom, a finer k-mesh than the energies' moved an energy of adsorption by up to 0.01 eV (0.6%), a wider cell (where the site was the same) by 0.01 eV (0.6%), and more held layers by 0.13 eV (7.0%), where the percentages are of those energies' mean size.", "method": "Plane-wave PAW DFT in our DFT code. rev-vdW-DF2 made the structures and vibrations, from starts that learned potentials proposed, and r²SCAN+rVV10, optB88-vdW and RPBE are single points on those structures. optB88-vdW is close kin to rev-vdW-DF2, so their agreement shows little, and RPBE has no dispersion, so it binds large fragments too weakly. A star marks what is adsorbed. Each fragment is alone in its cell on a clean face, where a film that grows is crowded and rough. Energies are electronic, with no zero-point energy unless they say so. The slab is Ru80, with its lowest 40 atoms held, in a cell of 1.35 nm² by 22.5 Å, with a dipole correction. Its k-mesh is 2×2 shifted for structures and 3×3 for energies, which are extrapolated from a Gaussian smearing of 0.2 eV. Each energy had a search for lower electronic states. rev-vdW-DF2's also tested for a magnet, and the other methods have spin only where it found one. Wavenumbers are with the slab held still, so by the reduced mass the stretch of a bond to one of its atoms is too low, by up to about half where that atom is much the lighter. Reactants and products are each at their lowest found, and apart, from runs that aren't among those timed here. For a metal complex that any cycle doses, a whole silane, H2, O2, O3 and N2O, that is only among the forms in which it lands from the gas. Free molecules and solids were relaxed in rev-vdW-DF2 too, in cells and meshes of their own, and each method has one cutoff for them and the slab. Atoms count as bonded within 1.22 times the sum of their covalent radii plus 0.1 Å, and hollows of different stacking aren't told apart.", "search": "The learned potential PET-MAD began 18 scans and 40 guesses with the bonds half made, and refined the lowest, which it also tried at 24 other places. Another learned potential climbed from 32 copies of the lowest tops. DFT tried 2 of the lowest paths, and a lower one may exist. Moves between sites and conformers are taken to be faster than the step. One calculator jumped between all these structures, which is the likely cause of any warning on its trajectory's energy.", "known_errors": ["Against 15 barriers of small molecules on Ru, Rh, Ir and NiAl, derived from measurements (three are those of functionals that match molecular beams, one of them RPBE), the mean absolute error was 0.41 eV (46% of the mean size) in rev-vdW-DF2, 0.50 (55%) in r²SCAN+rVV10, 0.35 (39%) in optB88-vdW and 0.16 (18%) in RPBE. On average rev-vdW-DF2 put the 7 from the gas 0.56 eV (77%) too low, the 5 splittings on the surface 0.29 eV (31%) too low and the 3 recombinations 0.28 eV (22%) too high. In rev-vdW-DF2, 29 differences between them of over 0.2 eV (0.87 on average) were 58% off, and 86% had the right sign. So rev-vdW-DF2 missed our pass mark (0.2 eV and 25%, with differences under 50% off and 85% right in sign). RPBE met it. Trends between faces are barely tested. No measured case had a halogen, a precursor or a large ligand, or was on Mo or a silicide.", "In all 26 whole reactions that were checked against tabulated enthalpies (of metal halides, carbonyls and RuO₄), all four methods put the way from the gaseous precursor to the film too far uphill, by a mean 1.6 to 1.9 eV a molecule (47% to 57% of the mean size). Their spread doesn't show this error, and how it's shared among the steps is unknown.", "A random 162 steps were searched again on PET-MAD alone, about three times as hard and from another seed. In rev-vdW-DF2 its top was over 0.1 eV lower (about 14% of a typical barrier) in 24, and that much higher in 11. Only 10 of the lower ones were converged saddles that lead to the products, and those were at most 0.5 eV lower.", "As a test of the program alone, VASP made r²SCAN+rVV10 single points on the same structures for 1099 steps of smaller fragments without spin. Its barriers differed from our DFT code's by a mean 0.004 eV (0.6% of their mean size), and by at most 0.03."], "outcome": "The top is a saddle that was converged on DFT's forces, with a negative curvature along its mode. DFT relaxations from its two sides gave the structures before and after it. Those could stop at 0.05 eV/Å, so either may be a shelf and no true minimum.", "top_above_the_reactants_eV": {"rev-vdW-DF2": 0.1, "r²SCAN+rVV10": 0.1, "optB88-vdW": 0.1, "RPBE": 0.09, "range": "0.01 eV, of values near zero (0.00 eV without RPBE)"}, "top_above_the_free_molecule_eV": {"rev-vdW-DF2": -6.46, "r²SCAN+rVV10": -7.26, "optB88-vdW": -6.45, "RPBE": -4.57, "range": "2.69 eV, 43% of their mean size (0.81 eV without RPBE)", "signs": "agree"}, "reaction_energy_eV": {"rev-vdW-DF2": -0.93, "r²SCAN+rVV10": -0.97, "optB88-vdW": -0.92, "RPBE": -1.08, "range": "0.16 eV, 16% of their mean size (0.05 eV without RPBE)", "signs": "agree"}, "rates": {"about": "By transition-state theory, at kT/h over the highest in free energy of the top and the two sides, with no tunnelling, diffusion or count of equivalent paths. Where two fragments meet, a constant is per site, and is to be multiplied by both coverages. The adsorbate's atoms vibrate harmonically on a rigid slab, with imaginary modes and those under 50 cm⁻¹ raised to that, which understates the entropy of what is loosely bound.", "°C": [200, 300, 400], "forward": {"rev-vdW-DF2_zero_point_change_to_the_top_eV": -0.02, "rev-vdW-DF2_prefactor_over_the_top_at_300_°C_per_s": "6.3e+12", "log10_rate_constant_per_s": {"rev-vdW-DF2": [11.9, 12.1, 12.2], "r²SCAN+rVV10": [11.9, 12.0, 12.2], "optB88-vdW": [11.9, 12.1, 12.2], "RPBE": [12.0, 12.2, 12.3], "range": [0.1, 0.2, 0.1], "range_without_RPBE": [0.0, 0.1, 0.0]}}, "backward": {"rev-vdW-DF2_zero_point_change_to_the_top_eV": -0.01, "rev-vdW-DF2_prefactor_over_the_top_at_300_°C_per_s": "3.8e+12", "log10_rate_constant_per_s": {"rev-vdW-DF2": [1.7, 3.6, 4.9], "r²SCAN+rVV10": [1.3, 3.3, 4.7], "optB88-vdW": [1.9, 3.8, 5.1], "RPBE": [0.2, 2.4, 3.9], "range": [1.7, 1.4, 1.2], "range_without_RPBE": [0.6, 0.5, 0.4]}}, "from_the_gas": {"about": "Of an ideal gas that is trapped at every collision, and then either leaves or takes this step, on 15 sites a nm².", "collisions_per_site_and_s_at_10_Pa": [6300.0, 5700.0, 5300.0], "log10_chance_per_collision": {"rev-vdW-DF2": [0.0, 0.0, 0.0], "r²SCAN+rVV10": [0.0, 0.0, 0.0], "optB88-vdW": [0.0, 0.0, 0.0], "RPBE": [0.0, 0.0, 0.0], "range": [0.0, 0.0, 0.0], "range_without_RPBE": [0.0, 0.0, 0.0]}}}, "in_rev-vdW-DF2": {"apart": {"RuO4*": "Ru to 5 Ru; O to 1 Ru (×2); O to 2 Ru (×2)", "RuO3*": "Ru to 5 Ru; O to 2 Ru; O to 1 Ru (×2)", "O*": "O to 2 Ru"}, "along_the_path": {"before": {"eV_against_the_top_on_the_structures_mesh": -0.09, "parting_Ru1–O3_Å": 2.09, "bonded": "Ru to 5 Ru; O to 2 Ru (×2); O to 1 Ru (×2)"}, "top": {"eV_against_the_top_on_the_structures_mesh": 0.0, "parting_Ru1–O3_Å": 2.46, "bonded": "Ru to 5 Ru; O to 2 Ru (×2); O to 1 Ru (×2)"}, "after": {"eV_against_the_top_on_the_structures_mesh": -0.22, "parting_Ru1–O3_Å": 3.17, "bonded": "Ru to 5 Ru; O to 2 Ru; O to 3 Ru; O to 1 Ru (×2)"}}, "at_the_top": {"bonds_to_the_slab_Å": {"Ru1–Ru(s)": [2.59, 2.71, 2.73, 2.85, 2.85], "O2–Ru(s)": [2.02, 2.1], "O3–Ru(s)": [2.01, 2.02], "O4–Ru(s)": [1.87], "O5–Ru(s)": [1.86]}, "own_bonds_Å": {"Ru1–O2": 2.05, "Ru1–O4": 1.92, "Ru1–O5": 1.93}, "bader_charge_e": -2.25, "bader_charges_e": {"Ru1": 1.03, "O2": -0.86, "O3": -0.86, "O4": -0.79, "O5": -0.77}, "work_function_eV": {"clean": 4.87, "with_it": 5.28}, "d_band_centre_of_the_bonded_atoms_when_clean_eV": -1.47, "largest_move_of_a_slab_atom_Å": 0.12, "wavenumbers_cm-1": "170i 105 137 167 188 243 277 345 372 439 468 474 493 577 586", "structure_Å": "Ru1 0.00 0.00 0.81; O2 -1.46 -1.45 0.82; O3 -2.15 1.20 0.78; O4 1.01 1.52 1.40; O5 1.35 -1.25 1.39; Ru(s) -0.09 1.40 -1.53; Ru(s) 0.21 -1.32 -1.54; Ru(s) -2.12 -0.22 -0.65; Ru(s) 2.13 1.67 -0.08; Ru(s) 2.46 -1.11 -0.10; Ru(s) -1.83 -2.84 -0.71; Ru(s) -2.40 2.52 -0.72"}}, "doubts": ["Some of these results are doubtful; see the notes after them."], "notes_on_the_results": {"doubts": ["On PET-MAD the molecule broke as it landed in 26 of 112 tries, so it probably also has a faster way to split than this one."]}, "run_times": ["a search for a fragment's poses with the learned potential PET-MAD (85 atoms): 963 s on 16 vCPUs (AMD EPYC).", "a search for a step's saddles with the learned potential PET-MAD (85 atoms): 1,207 s on 16 vCPUs (AMD EPYC).", "rev-vdW-DF2 search for a saddle and its ends in our DFT code, with the learned potential PET-MAD choosing the steps (85 atoms): 2,503 s on 16 vCPUs (Intel Xeon).", "rev-vdW-DF2 relaxation of a slab in our DFT code (80 atoms): 45 s on 16 vCPUs (AMD EPYC).", "rev-vdW-DF2 single point on a slab in our DFT code, with a search for lower electronic states, 3 runs (80 to 85 atoms): 29 to 422 s each on 16 vCPUs (AMD EPYC).", "r²SCAN+rVV10 single point on a slab in our DFT code, with a search for lower electronic states, 2 runs (80 to 85 atoms): 156 to 309 s each on 16 vCPUs (AMD EPYC, Intel Xeon).", "optB88-vdW single point on a slab in our DFT code, with a search for lower electronic states, 2 runs (80 to 85 atoms): 53 to 54 s each on 16 vCPUs (AMD EPYC).", "RPBE single point on a slab in our DFT code, with a search for lower electronic states, 2 runs (80 to 85 atoms): 37 to 48 s each on 16 vCPUs (AMD EPYC).", "searches for saddles and their ends with a learned potential, and not DFT (85 atoms): 32 s on one shared H100.", "rev-vdW-DF2 force constants of an adsorbate by finite differences in our DFT code (85 atoms): 610 s on 16 vCPUs (AMD EPYC)."]}